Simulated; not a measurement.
{"formula": "Sr2InO3Br", "space_group": "P4/nmm", "property": "band gap", "method": {"name": "HSE06, without phonons or spin–orbit coupling, but for the values that name the coupling", "program": "dft", "known_error": "In our tests on 31 oxides and halides of Zn, Cd, Ga, In, Ge, Sn or Sb, HSE06's gap was nearly always narrower than the measured one, by 0.55 eV on average."}, "caution": "The crystal's structure or ground state is in some doubt; see the notes after the results.", "structure": {"origin_choice": 2, "cell": {"a": 4.134, "c": 14.795}, "sites": [["Sr", "2c", 0.25, 0.25, 0.0911], ["Sr", "2c", 0.25, 0.25, 0.3364], ["In", "2c", 0.25, 0.25, 0.7928], ["O", "2c", 0.25, 0.25, 0.933], ["O", "4f", 0.75, 0.25, 0.2319], ["Br", "2c", 0.25, 0.25, 0.5773]], "relaxed_in": "r²SCAN+rVV10", "starting_structure": "a calculated one, made by putting other elements into a structure from the Materials Project or the Crystallography Open Database and relaxing it with the learned potential PET-OMat"}, "values": {"band_gap_eV": 3.63, "gap_type": "indirect", "valence_top_at": "M", "conduction_bottom_at": "Γ", "least_direct_gap_eV": 4.39, "least_direct_gap_at": "Γ", "band_gap_with_spin_orbit_eV": 3.63}, "ground_state": {"method": "r²SCAN+rVV10", "program": "dft", "energy_above_hull_meV_per_atom": 25, "band_gap_eV": 2.82, "magnetic_order": "none"}, "notes_on_the_results": {"notes": ["Spin–orbit coupling doesn't change the gap in r²SCAN on this structure, and so is taken not to change HSE06's.", "The remaining notes are on the crystal's structure and ground state.", "The crystal's strongest bonds, judged by their lengths, formed layers before its relaxation, and now form a three-dimensional network."]}, "run_times": {"this_property": ["HSE06 single point with band energies (14 atoms, 36 k-points, bands at 2 k-points): 17 s on 16 vCPUs (Intel Xeon).", "r²SCAN single point, 2 runs (14 atoms): 6 s (32 k-points) and 19 s (243 k-points) on 4 vCPUs (Intel Xeon).", "r²SCAN single point with band energies, 2 runs (14 atoms, 32 k-points): 13 s (bands at 13 k-points) and 22 s (bands at 43 k-points) on 4 vCPUs (Intel Xeon).", "r²SCAN+SOC single point with band energies (14 atoms, 32 k-points, with a search for the band edges over many further k-points): 14 s on 16 vCPUs (Intel Xeon).", "Together these used 12 vCPU-minutes.", "Of these, the runs added for a study of the band edges with spin–orbit coupling (methods run: r²SCAN, r²SCAN+SOC) used 7.7 vCPU-minutes.", "A calculation may also rest on runs that weren't added for it."]}}